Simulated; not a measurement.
{"formula": "Y4HfIn5", "space_group": "P4/mmm", "property": "electric field gradients and quadrupole couplings", "method": {"name": "r²SCAN", "program": "dft", "known_error": "In our tests on 74 crystals, none a known magnet or with a U, 83 quadrupole couplings lay typically 10% from the measured ones, but small ones can be far off, and in four salts with nearly degenerate d orbitals Fe's Mössbauer splittings were mostly 1.6 to 3 times too large."}, "notes": ["The gradients are for atoms at rest. Vzz is the tensor's principal value of largest size. A coupling is the size of eQVzz/h, for the isotope's tabulated quadrupole moment Q (Stone, IAEA, INDC(NDS)-0833, 2021). A site's number counts its element's sites in the structure's order.", "Spin–orbit coupling is left out, which can move the gradients at and beside Hf and In. In our tests it moved some heavy elements' by next to nothing, and Bi's in Bi₂Se₃ by over half.", "The gradients are those of the magnetic state, whose order, uneven filling of the orbitals or slight distortion can give a site a gradient or an asymmetry that the structure's symmetry forbids. Where it makes a site's atoms differ, the largest is given. An NQR line leaves out the hyperfine field of that order, which would split it.", "The remaining notes are on the crystal's structure and ground state.", "r²SCAN can give a metal moments that are too large, or that the real one lacks, and can choose the wrong order."], "caution": "Some of these results are doubtful; see the notes after them.", "values": {"sites": {"Y1": {"Vzz_1e21_V_per_m2": -2.31, "asymmetry": 0.0}, "Y2": {"Vzz_1e21_V_per_m2": 0.05, "asymmetry": 0.0}, "Hf": {"Vzz_1e21_V_per_m2": 0.79, "asymmetry": 0.0, "isotope": "177Hf", "quadrupole_coupling_size_MHz": 64.0, "highest_NQR_line_MHz": 13.7}, "In1": {"Vzz_1e21_V_per_m2": 0.58, "asymmetry": 0.0, "Vzz_axis": "along c", "isotope": "115In", "quadrupole_coupling_size_MHz": 10.9, "highest_NQR_line_MHz": 1.81}, "In2": {"Vzz_1e21_V_per_m2": 3.2, "asymmetry": 0.0, "Vzz_axis": "along c (towards a neighbouring In)", "isotope": "115In", "quadrupole_coupling_size_MHz": 59.7, "highest_NQR_line_MHz": 9.94}, "In3": {"Vzz_1e21_V_per_m2": 0.46, "asymmetry": 0.0, "Vzz_axis": "along c", "isotope": "115In", "quadrupole_coupling_size_MHz": 8.51, "highest_NQR_line_MHz": 1.42}}}, "structure": {"cell": {"a": 3.769, "c": 17.936}, "sites": [["Y", "2g", 0, 0, 0.188], ["Y", "2g", 0, 0, 0.3958], ["Hf", "1a", 0, 0, 0], ["In", "1d", 0.5, 0.5, 0.5], ["In", "2h", 0.5, 0.5, 0.0857], ["In", "2h", 0.5, 0.5, 0.2925]], "relaxed_in": "r²SCAN", "starting_structure": "a calculated one from the Alexandria database"}, "ground_state": {"method": "r²SCAN", "program": "dft", "energy_above_hull_meV_per_atom": 77, "magnetic_order": "antiferromagnetic", "kind_of_order_is_decided_in_this_method": false}, "notes_on_the_results": {"notes": ["At In1, a coarser mesh of k-points changes the gradient by 9%.", "At In3, a coarser mesh of k-points changes the gradient by 8%.", "By Löwdin's projections, In1's p orbital along the axis of Vzz holds 0.77 electrons, and the two across it 0.79 each on average; In2's p orbital along the axis of Vzz holds 0.75 electrons, and the two across it 0.81 each on average; In3's p orbital along the axis of Vzz holds 0.78 electrons, and the two across it 0.78 each on average. These counts move charge from anions to cations, so they compare only between sites with like neighbours, and to about 0.03 electron. In our tests an imbalance of under 0.2 electron followed the gradient poorly.", "At Y1, Y2 and Hf, a coarser mesh of k-points may change the gradient by up to a quarter, or by 0.04 × 10²¹ V/m² where it is small.", "The remaining notes are on the crystal's structure and ground state.", "Started from a learned potential's guess instead, DFT relaxes the crystal into another form, with space group P4/mmm and 25.13 Å³ per atom, which is 24 meV per atom lower, and which the energy above the hull doesn't count.", "The magnetic order is undecided, since the lowest states are too close to rank with confidence."]}, "run_times": {"this_property": ["r²SCAN single point with electric field gradients, 2 runs (20 atoms, spin-polarised): 75 s (196 k-points) and 1.7 min (392 k-points) on 16 vCPUs (AMD EPYC).", "r²SCAN single point (20 atoms, 196 k-points, spin-polarised): 1.9 min on 16 vCPUs (AMD EPYC).", "Together these used 76 vCPU-minutes."]}}